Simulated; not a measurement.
{"formula": "Sr3Ni7B2", "space_group": "R-3m", "property": "plasma frequency and Fermi velocity", "method": {"name": "r²SCAN", "program": "The DFT code and BoltzTraP2 26.3.1", "known_error": "In our tests on 28 metals, its plasma frequencies missed the measured ones by 13% in the median and were mostly too high, most of all in the magnets Fe and FeSn, at 1.7 and 2.6 times the measured."}, "notes": ["BoltzTraP2 interpolated the bands from 7743 irreducible k-points. The sums over the Fermi surface are at 300 K, without spin–orbit coupling. The plasma frequency is Drude's, unscreened. All electrons are taken to have one mean free path λ, which isn't calculated. Correlations that make electrons heavier are left out."], "structure": {"cell": {"a": 5.268, "c": 21.588}, "sites": [["Sr", "3a", 0, 0, 0], ["Sr", "6c", 0, 0, 0.1458], ["Ni", "3b", 0, 0, 0.5], ["Ni", "18h", 0.1596, 0.8404, 0.3954], ["B", "6c", 0, 0, 0.3288]], "relaxed_in": "r²SCAN", "starting_structure": "a calculated one, made by putting other elements into a structure from the Materials Project or the Crystallography Open Database and relaxing it with the learned potential PET-OMat"}, "values": {"plasma_frequency_eV": 1.97, "rms_fermi_velocity_1e5_m_per_s": 3.16, "resistivity_times_mean_free_path_1e-16_ohm_m2": 42.1, "lowest_plasma_frequency_eV": 1.69, "highest_plasma_frequency_eV": 2.43, "resistivity_times_mean_free_path_along_best_axis_1e-16_ohm_m2": 29.4, "resistivity_times_mean_free_path_along_worst_axis_1e-16_ohm_m2": 53.6}, "ground_state": {"method": "r²SCAN", "program": "dft", "energy_above_hull_meV_per_atom": 51, "magnetic_order": "none"}, "notes_on_the_results": {"notes": ["The plasma frequency is 1.69 eV in the ab plane and 2.43 along c, with a root mean square of 1.97. On their own k-mesh, these sums have 0.22 states per eV and atom at the Fermi level.", "The resistivity times λ is 53.6 × 10⁻¹⁶ Ω m² in the ab plane and 29.4 along c, with a harmonic mean of 42.1."]}, "run_times": {"this_property": ["r²SCAN single point with band energies (12 atoms, 320 k-points, bands at 58 k-points): 24 s on 4 vCPUs (AMD EPYC).", "r²SCAN single point with band energies, 20 runs (12 atoms, 320 k-points): from 12 s (bands at 132 k-points) to 36 s (bands at 396 k-points) on 16 vCPUs (AMD EPYC), summing to 8.6 min.", "BoltzTraP2, band interpolation and Boltzmann transport, 5 runs (12 atoms): from 2 s (6 bands, 58 irreducible k-points) to 43 s (8 bands, 2,784 irreducible k-points) on 4 vCPUs (AMD EPYC), summing to 58 s.", "BoltzTraP2, band interpolation and Boltzmann transport (12 atoms, 8 bands, 7,743 irreducible k-points): 3.5 min on 32 vCPUs (AMD EPYC).", "Together these used 4.3 vCPU-hours."]}}